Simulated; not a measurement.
{"formula": "Cu3GeO2(PO4)2", "space_group": "P2_1/m", "property": "infrared spectrum", "method": {"name": "r²SCAN, from the harmonic vibrations at Γ and the Born charges, with those charges from Berry phases, and with the electronic permittivity in HSE06", "program": "dft", "known_error": "In our tests of r²SCAN on 200 measured infrared and Raman lines of 41 crystals, half of the frequencies were within 1.6% and nine in ten within 7%, soft ones worst, but no intensity was compared with a measurement; none of those tests was on a magnet."}, "notes": ["In our tests HSE06's electronic permittivity was 5% below the measured one in MnO, and 7 to 25% below PBEsol+U's in four oxides.", "By symmetry, the optical modes are 26Ag + 19Bg, seen in Raman spectra alone; and 21Au + 27Bu, seen in infrared spectra alone.", "Only a few kinds of bond are examined in naming a mode's motion, so it may also stretch others.", "The lines are at their harmonic, transverse frequencies. Stability away from Γ wasn't calculated. Intensities are areas, averaged over directions and for a mole of the formula as it's written. A relative one has the largest as 100, and is null where symmetry forbids the line. Brackets give the direction of the field that is absorbed. Only the main shares of the kinetic energy are given.", "The remaining notes are on the crystal's structure and ground state.", "r²SCAN can choose the wrong magnetic order, or give one to a crystal that really has none."], "caution": "Some of these results are doubtful; see the notes after them.", "structure": {"cell": {"a": 4.665, "b": 8.295, "c": 9.607, "beta": 104.33}, "sites": [["Cu", "2a", 0, 0, 0], ["Cu", "4f", 0.0562, 0.0656, 0.3326], ["Ge", "2e", 0.313, 0.25, 0.8235], ["P", "2e", 0.5032, 0.25, 0.1323], ["P", "2e", 0.5927, 0.25, 0.5464], ["O", "2e", 0.2967, 0.25, 0.43], ["O", "2e", 0.52, 0.25, 0.6966], ["O", "2e", 0.605, 0.25, 0.9859], ["O", "2e", 0.7947, 0.25, 0.2501], ["O", "4f", 0.1129, 0.0749, 0.8271], ["O", "4f", 0.232, 0.5984, 0.4657], ["O", "4f", 0.325, 0.0978, 0.1387]], "relaxed_in": "r²SCAN", "starting_structure": "a calculated one from the Materials Project"}, "values": {"infrared_active_lines": 48, "strongest_line_cm-1": 1040, "its_intensity_km_per_mol": 2325, "total_intensity_km_per_mol": 11380, "highest_polar_longitudinal_frequency_cm-1": 1170, "lines": [{"frequency_cm-1": 64, "symmetry": "Au (∥ b)", "relative_intensity": 0, "raman_active": false, "kinetic_energy": "Cu 93%"}, {"frequency_cm-1": 77, "symmetry": "Bg", "relative_intensity": null, "raman_active": true, "kinetic_energy": "Cu 86%"}, {"frequency_cm-1": 80, "symmetry": "Ag", "relative_intensity": null, "raman_active": true, "kinetic_energy": "Cu 75%, O 18%"}, {"frequency_cm-1": 82, "symmetry": "Au (∥ b)", "relative_intensity": 0, "raman_active": false, "kinetic_energy": "Cu 64%, O 31%"}, {"frequency_cm-1": 94, "symmetry": "Bu (⊥ b)", "relative_intensity": 4, "raman_active": false, "kinetic_energy": "Cu 73%"}, {"frequency_cm-1": 102, "symmetry": "Bg", "relative_intensity": null, "raman_active": true, "kinetic_energy": "O 58%, Cu 20%"}, {"frequency_cm-1": 114, "symmetry": "Ag", "relative_intensity": null, "raman_active": true, "kinetic_energy": "O 49%, P 21%, Ge 20%", "motion": "shifts PO₄ groups"}, {"frequency_cm-1": 116, "symmetry": "Au (∥ b)", "relative_intensity": 0, "raman_active": false, "kinetic_energy": "O 66%, Cu 27%", "motion": "turns PO₄ groups"}, {"frequency_cm-1": 120, "symmetry": "Bu (⊥ b)", "relative_intensity": 0, "raman_active": false, "kinetic_energy": "Cu 84%"}, {"frequency_cm-1": 131, "symmetry": "Bg", "relative_intensity": null, "raman_active": true, "kinetic_energy": "O 58%, Cu 22%"}, {"frequency_cm-1": 135, "symmetry": "Au (∥ b)", "relative_intensity": 1, "raman_active": false, "kinetic_energy": "O 66%, Cu 16%"}, {"frequency_cm-1": 139, "symmetry": "Bg", "relative_intensity": null, "raman_active": true, "kinetic_energy": "O 67%, Cu 27%"}, {"frequency_cm-1": 145, "symmetry": "Bu (⊥ b)", "relative_intensity": 2, "raman_active": false, "kinetic_energy": "O 67%, Cu 16%"}, {"frequency_cm-1": 150, "symmetry": "Au (∥ b)", "relative_intensity": 0, "raman_active": false, "kinetic_energy": "Cu 70%, O 28%"}, {"frequency_cm-1": 154, "symmetry": "Ag", "relative_intensity": null, "raman_active": true, "kinetic_energy": "Ge 44%, O 35%"}, {"frequency_cm-1": 157, "symmetry": "Au (∥ b)", "relative_intensity": 2, "raman_active": false, "kinetic_energy": "O 54%, P 20%, Cu 19%"}, {"frequency_cm-1": 162, "symmetry": "Ag", "relative_intensity": null, "raman_active": true, "kinetic_energy": "O 59%, Ge 20%, Cu 19%"}, {"frequency_cm-1": 163, "symmetry": "Bg", "relative_intensity": null, "raman_active": true, "kinetic_energy": "Cu 51%, O 38%"}, {"frequency_cm-1": 169, "symmetry": "Au (∥ b)", "relative_intensity": 0, "raman_active": false, "kinetic_energy": "O 72%, Cu 26%", "motion": "turns PO₄ groups"}, {"frequency_cm-1": 175, "symmetry": "Bu (⊥ b)", "relative_intensity": 0, "raman_active": false, "kinetic_energy": "O 48%, Cu 29%"}, {"frequency_cm-1": 179, "symmetry": "Ag", "relative_intensity": null, "raman_active": true, "kinetic_energy": "O 51%, Cu 18%, Ge 16%"}, {"frequency_cm-1": 184, "symmetry": "Bu (⊥ b)", "relative_intensity": 2, "raman_active": false, "kinetic_energy": "O 59%, Ge 26%"}, {"frequency_cm-1": 185, "symmetry": "Bg", "relative_intensity": null, "raman_active": true, "kinetic_energy": "O 80%"}, {"frequency_cm-1": 198, "symmetry": "Au (∥ b)", "relative_intensity": 0, "raman_active": false, "kinetic_energy": "Cu 72%, O 26%"}, {"frequency_cm-1": 202, "symmetry": "Ag", "relative_intensity": null, "raman_active": true, "kinetic_energy": "O 52%, Cu 23%, P 22%", "motion": "shifts PO₄ groups"}, {"frequency_cm-1": 204, "symmetry": "Bg", "relative_intensity": null, "raman_active": true, "kinetic_energy": "O 78%", "motion": "turns PO₄ groups"}, {"frequency_cm-1": 211, "symmetry": "Bu (⊥ b)", "relative_intensity": 2, "raman_active": false, "kinetic_energy": "O 41%, Cu 37%, P 16%"}, {"frequency_cm-1": 217, "symmetry": "Au (∥ b)", "relative_intensity": 0, "raman_active": false, "kinetic_energy": "O 70%, Cu 23%"}, {"frequency_cm-1": 224, "symmetry": "Ag", "relative_intensity": null, "raman_active": true, "kinetic_energy": "Cu 59%, O 30%"}, {"frequency_cm-1": 230, "symmetry": "Bu (⊥ b)", "relative_intensity": 1, "raman_active": false, "kinetic_energy": "Cu 76%, O 17%"}, {"frequency_cm-1": 246, "symmetry": "Bg", "relative_intensity": null, "raman_active": true, "kinetic_energy": "O 78%, Cu 19%"}, {"frequency_cm-1": 248, "symmetry": "Au (∥ b)", "relative_intensity": 6, "raman_active": false, "kinetic_energy": "O 62%, Cu 37%"}, {"frequency_cm-1": 258, "symmetry": "Ag", "relative_intensity": null, "raman_active": true, "kinetic_energy": "O 68%, Cu 22%"}, {"frequency_cm-1": 276, "symmetry": "Bu (⊥ b)", "relative_intensity": 8, "raman_active": false, "kinetic_energy": "Cu 57%, O 41%"}, {"frequency_cm-1": 280, "symmetry": "Bg", "relative_intensity": null, "raman_active": true, "kinetic_energy": "Ge 39%, O 38%, Cu 19%"}, {"frequency_cm-1": 283, "symmetry": "Bu (⊥ b)", "relative_intensity": 8, "raman_active": false, "kinetic_energy": "Cu 40%, O 34%, Ge 18%"}, {"frequency_cm-1": 293, "symmetry": "Ag", "relative_intensity": null, "raman_active": true, "kinetic_energy": "O 91%"}, {"frequency_cm-1": 308, "symmetry": "Bu (⊥ b)", "relative_intensity": 2, "raman_active": false, "kinetic_energy": "O 63%, Cu 26%"}, {"frequency_cm-1": 312, "symmetry": "Ag", "relative_intensity": null, "raman_active": true, "kinetic_energy": "O 53%, Cu 34%"}, {"frequency_cm-1": 322, "symmetry": "Au (∥ b)", "relative_intensity": 0, "raman_active": false, "kinetic_energy": "O 36%, Ge 33%, Cu 30%"}, {"frequency_cm-1": 323, "symmetry": "Bu (⊥ b)", "relative_intensity": 2, "raman_active": false, "kinetic_energy": "O 72%, Cu 21%"}, {"frequency_cm-1": 357, "symmetry": "Bg", "relative_intensity": null, "raman_active": true, "kinetic_energy": "O 86%", "motion": "turns PO₄ groups"}, {"frequency_cm-1": 357, "symmetry": "Ag", "relative_intensity": null, "raman_active": true, "kinetic_energy": "O 69%, Ge 17%"}, {"frequency_cm-1": 358, "symmetry": "Au (∥ b)", "relative_intensity": 3, "raman_active": false, "kinetic_energy": "O 60%, Cu 26%"}, {"frequency_cm-1": 379, "symmetry": "Bu (⊥ b)", "relative_intensity": 6, "raman_active": false, "kinetic_energy": "O 60%, P 15%"}, {"frequency_cm-1": 380, "symmetry": "Bg", "relative_intensity": null, "raman_active": true, "kinetic_energy": "O 73%, P 22%"}, {"frequency_cm-1": 381, "symmetry": "Bu (⊥ b)", "relative_intensity": 0, "raman_active": false, "kinetic_energy": "O 89%", "motion": "bends PO₄ groups"}, {"frequency_cm-1": 387, "symmetry": "Ag", "relative_intensity": null, "raman_active": true, "kinetic_energy": "O 87%", "motion": "bends PO₄ groups"}, {"frequency_cm-1": 396, "symmetry": "Ag", "relative_intensity": null, "raman_active": true, "kinetic_energy": "O 66%, Ge 24%"}, {"frequency_cm-1": 402, "symmetry": "Bu (⊥ b)", "relative_intensity": 11, "raman_active": false, "kinetic_energy": "O 57%, Ge 24%"}, {"frequency_cm-1": 412, "symmetry": "Au (∥ b)", "relative_intensity": 6, "raman_active": false, "kinetic_energy": "O 66%, Cu 26%"}, {"frequency_cm-1": 414, "symmetry": "Bg", "relative_intensity": null, "raman_active": true, "kinetic_energy": "O 84%"}, {"frequency_cm-1": 431, "symmetry": "Au (∥ b)", "relative_intensity": 5, "raman_active": false, "kinetic_energy": "O 85%", "motion": "bends PO₄ groups"}, {"frequency_cm-1": 447, "symmetry": "Bg", "relative_intensity": null, "raman_active": true, "kinetic_energy": "O 92%", "motion": "bends PO₄ groups"}, {"frequency_cm-1": 457, "symmetry": "Au (∥ b)", "relative_intensity": 3, "raman_active": false, "kinetic_energy": "O 88%", "motion": "bends PO₄ groups"}, {"frequency_cm-1": 458, "symmetry": "Ag", "relative_intensity": null, "raman_active": true, "kinetic_energy": "O 81%, P 16%", "motion": "bends PO₄ groups"}, {"frequency_cm-1": 465, "symmetry": "Bu (⊥ b)", "relative_intensity": 3, "raman_active": false, "kinetic_energy": "O 71%, P 22%", "motion": "bends PO₄ groups"}, {"frequency_cm-1": 499, "symmetry": "Au (∥ b)", "relative_intensity": 0, "raman_active": false, "kinetic_energy": "O 90%"}, {"frequency_cm-1": 505, "symmetry": "Bu (⊥ b)", "relative_intensity": 17, "raman_active": false, "kinetic_energy": "O 74%, P 19%"}, {"frequency_cm-1": 505, "symmetry": "Ag", "relative_intensity": null, "raman_active": true, "kinetic_energy": "O 77%"}, {"frequency_cm-1": 509, "symmetry": "Bg", "relative_intensity": null, "raman_active": true, "kinetic_energy": "O 95%"}, {"frequency_cm-1": 521, "symmetry": "Ag", "relative_intensity": null, "raman_active": true, "kinetic_energy": "O 61%, P 36%", "motion": "bends PO₄ groups"}, {"frequency_cm-1": 529, "symmetry": "Bu (⊥ b)", "relative_intensity": 14, "raman_active": false, "kinetic_energy": "O 68%, P 23%", "motion": "bends PO₄ groups"}, {"frequency_cm-1": 583, "symmetry": "Bg", "relative_intensity": null, "raman_active": true, "kinetic_energy": "O 81%, P 18%", "motion": "bends PO₄ groups"}, {"frequency_cm-1": 584, "symmetry": "Au (∥ b)", "relative_intensity": 3, "raman_active": false, "kinetic_energy": "O 78%, P 20%", "motion": "bends PO₄ groups"}, {"frequency_cm-1": 588, "symmetry": "Bu (⊥ b)", "relative_intensity": 3, "raman_active": false, "kinetic_energy": "O 73%, P 22%", "motion": "bends PO₄ groups"}, {"frequency_cm-1": 591, "symmetry": "Ag", "relative_intensity": null, "raman_active": true, "kinetic_energy": "O 79%, P 18%", "motion": "bends PO₄ groups"}, {"frequency_cm-1": 610, "symmetry": "Au (∥ b)", "relative_intensity": 10, "raman_active": false, "kinetic_energy": "O 77%, P 18%", "motion": "bends PO₄ groups"}, {"frequency_cm-1": 616, "symmetry": "Bg", "relative_intensity": null, "raman_active": true, "kinetic_energy": "O 82%", "motion": "bends PO₄ groups"}, {"frequency_cm-1": 646, "symmetry": "Ag", "relative_intensity": null, "raman_active": true, "kinetic_energy": "O 50%, P 43%", "motion": "bends PO₄ groups"}, {"frequency_cm-1": 658, "symmetry": "Bu (⊥ b)", "relative_intensity": 4, "raman_active": false, "kinetic_energy": "O 58%, P 36%", "motion": "bends PO₄ groups"}, {"frequency_cm-1": 659, "symmetry": "Ag", "relative_intensity": null, "raman_active": true, "kinetic_energy": "O 71%, P 18%", "motion": "bends PO₄ groups"}, {"frequency_cm-1": 663, "symmetry": "Bu (⊥ b)", "relative_intensity": 10, "raman_active": false, "kinetic_energy": "O 69%, P 21%", "motion": "bends PO₄ groups"}, {"frequency_cm-1": 789, "symmetry": "Ag", "relative_intensity": null, "raman_active": true, "kinetic_energy": "O 91%", "motion": "stretches Ge–O"}, {"frequency_cm-1": 791, "symmetry": "Au (∥ b)", "relative_intensity": 30, "raman_active": false, "kinetic_energy": "O 84%, Ge 15%", "motion": "stretches Ge–O"}, {"frequency_cm-1": 796, "symmetry": "Bg", "relative_intensity": null, "raman_active": true, "kinetic_energy": "O 83%, Ge 16%", "motion": "stretches Ge–O"}, {"frequency_cm-1": 800, "symmetry": "Bu (⊥ b)", "relative_intensity": 12, "raman_active": false, "kinetic_energy": "O 92%", "motion": "stretches Ge–O"}, {"frequency_cm-1": 897, "symmetry": "Ag", "relative_intensity": null, "raman_active": true, "kinetic_energy": "O 77%, P 23%", "motion": "stretches P–O antisymmetrically"}, {"frequency_cm-1": 905, "symmetry": "Bu (⊥ b)", "relative_intensity": 54, "raman_active": false, "kinetic_energy": "O 75%, P 24%", "motion": "stretches P–O antisymmetrically"}, {"frequency_cm-1": 975, "symmetry": "Ag", "relative_intensity": null, "raman_active": true, "kinetic_energy": "O 77%, P 22%", "motion": "stretches P–O"}, {"frequency_cm-1": 979, "symmetry": "Bu (⊥ b)", "relative_intensity": 30, "raman_active": false, "kinetic_energy": "O 83%, P 17%", "motion": "stretches P–O"}, {"frequency_cm-1": 1007, "symmetry": "Ag", "relative_intensity": null, "raman_active": true, "kinetic_energy": "O 84%, P 16%", "motion": "stretches P–O"}, {"frequency_cm-1": 1013, "symmetry": "Bu (⊥ b)", "relative_intensity": 2, "raman_active": false, "kinetic_energy": "O 87%", "motion": "stretches P–O"}, {"frequency_cm-1": 1037, "symmetry": "Ag", "relative_intensity": null, "raman_active": true, "kinetic_energy": "O 77%, P 23%", "motion": "stretches P–O"}, {"frequency_cm-1": 1040, "symmetry": "Bu (⊥ b)", "relative_intensity": 100, "raman_active": false, "kinetic_energy": "O 66%, P 34%", "motion": "stretches P–O antisymmetrically"}, {"frequency_cm-1": 1056, "symmetry": "Ag", "relative_intensity": null, "raman_active": true, "kinetic_energy": "O 66%, P 34%", "motion": "stretches P–O antisymmetrically"}, {"frequency_cm-1": 1069, "symmetry": "Bu (⊥ b)", "relative_intensity": 3, "raman_active": false, "kinetic_energy": "O 65%, P 35%", "motion": "stretches P–O antisymmetrically"}, {"frequency_cm-1": 1073, "symmetry": "Au (∥ b)", "relative_intensity": 83, "raman_active": false, "kinetic_energy": "O 60%, P 40%", "motion": "stretches P–O antisymmetrically"}, {"frequency_cm-1": 1086, "symmetry": "Au (∥ b)", "relative_intensity": 9, "raman_active": false, "kinetic_energy": "O 60%, P 40%", "motion": "stretches P–O antisymmetrically"}, {"frequency_cm-1": 1091, "symmetry": "Bu (⊥ b)", "relative_intensity": 25, "raman_active": false, "kinetic_energy": "O 82%, P 17%", "motion": "stretches P–O"}, {"frequency_cm-1": 1096, "symmetry": "Ag", "relative_intensity": null, "raman_active": true, "kinetic_energy": "O 80%, P 18%", "motion": "stretches P–O antisymmetrically"}, {"frequency_cm-1": 1106, "symmetry": "Bg", "relative_intensity": null, "raman_active": true, "kinetic_energy": "O 59%, P 41%", "motion": "stretches P–O antisymmetrically"}, {"frequency_cm-1": 1134, "symmetry": "Bg", "relative_intensity": null, "raman_active": true, "kinetic_energy": "O 58%, P 41%", "motion": "stretches P–O antisymmetrically"}]}, "ground_state": {"method": "r²SCAN", "program": "dft", "energy_above_hull_meV_per_atom": 17, "magnetic_order": "antiferromagnetic"}, "notes_on_the_results": {"notes": ["The second strongest line, at 1073 cm⁻¹, is 83% as strong as the strongest, so a small error could make them change places.", "The Born charges, as means over directions and each element's atoms, are 2.12 for Cu, 3.53 for Ge, 4.01 for P and −1.79 for O. A line's dipole needn't follow from the mean Born charges, since their principal values run from 1.31 to 2.59 for Cu and from −3.91 to −0.99 for O.", "The remaining notes are on the crystal's structure and ground state.", "Without a U, the gap in r²SCAN of a compound with moments on an open d shell can be several times too narrow."]}, "run_times": {"this_property": ["r²SCAN finite-difference Γ-point phonons with their ground state (64 atoms, 24 k-points, spin-polarised): 34 min on 16 vCPUs (AMD EPYC).", "r²SCAN single point with Berry-phase polarisation, 56 runs (64 atoms, 48 k-points, spin-polarised): 8.9 to 21 min each on 16 vCPUs (AMD EPYC), summing to 16 h.", "HSE06 single point (64 atoms, 8 k-points, spin-polarised): 2.1 min on 16 vCPUs (AMD EPYC).", "HSE06 DFPT permittivity and Born charges with their ground state (64 atoms, 8 k-points, spin-polarised): 1.7 h on 32 vCPUs (AMD EPYC).", "Together these used 324 vCPU-hours."]}}